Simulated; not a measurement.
{"formula": "K3SbSe3", "space_group": "P2_13", "property": "surface energy and band edges", "of": {"face": "(2 1 0)", "termination": "Sb, with K at 0.12 Å and Se at 0.57 Å beneath it as cut"}, "method": {"name": "r²SCAN+rVV10 on a slab, with HSE06 for the band edges that are marked so", "program": "dft", "known_error": "In our tests on ten faces, ionisation energies were on average 0.4 eV off in HSE06 and 0.8 in r²SCAN, and up to 1.1 and 1.7 too low (MgO), and seven faces' affinities 0.3 and 0.4 eV off on average, and up to 0.9 and 1.2; the surface energy is untested."}, "notes": ["The band edges are the crystal's own, and leave out the face's states in the gap.", "The cut breaks 13.3 K–Se (3.24 to 3.53 Å) and 0.9 Sb–Se (2.58 Å) bonds per nm², for the two new faces together.", "The slab is bare and stoichiometric. A learned potential (PET-OMat) chose its cut and starting positions, from which r²SCAN+rVV10 relaxed it, with its middle held. A reconstruction may have been missed.", "The values leave out spin–orbit coupling.", "The remaining notes are on the crystal's structure and ground state.", "The gap in r²SCAN+rVV10 is typically 20 to 30% too narrow, by our tests."], "caution": "Some of these results are doubtful; see the notes after them.", "structure": {"cell": {"a": 9.711}, "sites": [["K", "4a", 0.0751, 0.0751, 0.0751], ["K", "4a", 0.3138, 0.3138, 0.3138], ["K", "4a", 0.8203, 0.8203, 0.8203], ["Sb", "4a", 0.5313, 0.5313, 0.5313], ["Se", "12b", 0.0023, 0.2215, 0.3936]], "relaxed_in": "r²SCAN+rVV10", "starting_structure": "a measured one from the Crystallography Open Database", "slab": {"atoms": 140, "thickness_A": 21.7, "surface_cell": {"a": 9.71, "b": 21.71, "gamma": 90.0}}}, "values": {"surface_energy_J_per_m2": 0.41, "ionisation_energy_eV": 4.49, "electron_affinity_eV": 1.87, "ionisation_energy_hse06_eV": 4.76, "electron_affinity_hse06_eV": 1.66, "gap_at_face_eV": 1.23, "filled_surface_states_above_valence_top_eV": 0.69, "empty_surface_states_below_conduction_bottom_eV": 0.7, "tensile_surface_stress_averaged_over_directions_N_per_m": 0.1, "outer_atoms_move_out_from_slab_middle_A": {"Sb": 0.36}}, "ground_state": {"method": "r²SCAN+rVV10", "program": "dft", "energy_above_hull_meV_per_atom": 0, "magnetic_order": "none"}, "notes_on_the_results": {"notes": ["Relaxing forms new Sb–Se bonds of 2.73 Å in place of severed ones.", "It moves Se atoms by up to 1.7 Å, so the values are of a face that has rearranged, and may no longer end as it was cut.", "Another cut of this face, which the learned potential puts about as low or lower, wasn't calculated to the end or failed a check."]}, "run_times": {"this_property": ["The learned potential PET-OMat, first guess at the structure, which DFT may not use (28 atoms): 18 s on 4 vCPUs (AMD EPYC).", "The learned potential PET-OMat, screening and relaxations of candidate slabs, 3 runs (at most 128 atoms): from 1.8 min (1 face) to 5.5 min (8 faces) on 16 vCPUs (AMD EPYC), summing to 9.4 min.", "r²SCAN+rVV10 relaxation in a fixed cell, 9 runs (cell with vacuum): from 41 s (56 atoms, 4 k-points, 5 steps) to 5.7 min (140 atoms, 2 k-points, 7 steps) on 16 vCPUs, summing to 27 min.", "r²SCAN+rVV10 relaxation in a fixed cell (84 atoms, 2 k-points, cell with vacuum, 6 steps): 6 s on one H100 GPU.", "r²SCAN+rVV10 single point, 13 runs (cell with vacuum): from 29 s (56 atoms, 2 k-points) to 2.9 min (140 atoms, 3 k-points) on 16 vCPUs, summing to 19 min.", "r²SCAN+rVV10 single point, 3 runs (28 atoms): from 24 s (3×3×3 k-mesh) to 56 s (24 k-points) on 4 vCPUs, summing to 2.1 min.", "r²SCAN+rVV10 single point (56 atoms, 6 k-points, cell with vacuum): 4 s on one H100 GPU.", "r²SCAN+rVV10 single point with band energies, 5 runs (cell with vacuum): from 3.3 min (84 atoms, 6 k-points, bands at 12 k-points) to 13 min (140 atoms, 3 k-points, bands at 9 k-points) on 16 vCPUs (Intel Xeon), summing to 39 min.", "r²SCAN+rVV10 single point with band energies (28 atoms, 3×3×3 k-mesh, bands at 1 k-point): 39 s on 4 vCPUs (Intel Xeon).", "HSE06 single point with band energies (28 atoms, 3×3×3 k-mesh, bands at 4 k-points): 3.2 min on 32 vCPUs (Intel Xeon).", "HSE06 single point, 4 runs (cell with vacuum): from 3.0 min (56 atoms, 2 k-points) to 14 min (84 atoms, 2 k-points) on 16 vCPUs (Intel Xeon), summing to 25 min.", "Together these used 34 vCPU-hours and 10 s of an H100.", "These runs were for 5 cuts of its faces together."]}}